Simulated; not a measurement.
{"formula": "Cs2PdI2Br4", "space_group": "I4/mmm", "property": "relaxed structure and formation energy", "method": {"name": "r²SCAN+rVV10", "program": "dft", "known_error": "On compounds with a large volume per atom in our tests, it missed measured formation enthalpies by 0.06 eV per atom and volumes by 1.7% on average. Its competing phases and elements may have used one too. Put on one zero, their energies agreed within 0.13 meV per atom in nine of ten, but about one magnetic run in fifty ended in another state."}, "notes": ["The values with spin–orbit coupling rest on a further run, with no atom moved. All the others leave it out.", "The hull is built from a list of measured and predicted phases of these elements, in the same method. Most of those were relaxed by a learned potential and then loosely by DFT, which in a few left the potential's cell as it was.", "In our tests the cohesive energies of 22 transition metals missed by 0.4 eV per atom on average, and a compound carries its elements' errors in proportion.", "With spin–orbit coupling a gap in r²SCAN+rVV10 is usually too narrow, so it needn't be nearer the real one than the gap without."], "caution": "Some of these results are doubtful; see the notes after them.", "values": {"formation_energy_eV_per_atom": -1.12, "energy_above_hull_meV_per_atom": 0, "cohesive_energy_eV_per_atom": 2.77, "band_gap_eV": 0.64, "gap_is_direct": false, "least_direct_gap_eV": 0.86, "density_g_per_cm3": 4.99, "volume_Å3_per_atom": 34.95, "magnetic_order": "none", "formation_energy_with_spin_orbit_eV_per_atom": -1.118, "band_gap_with_spin_orbit_eV": 0.43, "least_direct_gap_with_spin_orbit_eV": 0.8, "dimensions_of_bonding": 3, "is_polar": false, "nearest_neighbours_Å": {"Pd–Br": 2.46, "I–I": 2.88, "Cs–Br": 3.75}, "neighbours": {"Cs": "8 Br at 3.75 Å and 4 I at 4.28 Å", "Pd": "4 Br at 2.46 Å and 2 I at 3.01 Å", "I": "1 I at 2.88 Å, 1 Pd at 3.01 Å (I–I–Pd 180°) and 4 Cs at 4.28 Å", "Br": "1 Pd at 2.46 Å and 4 Cs at 3.75 Å"}, "lowest_mixture_of_other_formulas": [{"formula": "Cs2PdBr6", "space_group": "Fm-3m", "share_of_atoms": 0.667, "formation_energy_eV_per_atom": -1.194, "structure_is_from": "the Materials Project"}, {"formula": "Cs2PdI6", "space_group": "Fm-3m", "share_of_atoms": 0.333, "formation_energy_eV_per_atom": -0.944, "structure_is_from": "the Materials Project"}], "energy_above_that_mixture_meV_per_atom": -9}, "measured": ["Measured at an unlisted temperature: a = 8.490 Å and c = 9.085 Å (Heines et al., Zeitschrift für anorganische und allgemeine Chemie 629, 545, 2003; COD 1535198). The relaxed volume is 3.9% smaller. In the measured cell, the relaxed fractional coordinates put every atom within 0.10 Å of its measured place. One I atom's nearest I in the measured crystal lies at 2.76 Å, and in the relaxed one those two lie 2.88 Å apart. Either the calculation or the measurement may be at fault, since published coordinates are often much less sure than the cell.", "Measured: volume 36.38 Å³/atom (diffraction)."], "structure": {"cell": {"a": 8.414, "c": 8.887}, "sites": [["Cs", "4d", 0, 0.5, 0.25], ["Pd", "2a", 0, 0, 0], ["I", "4e", 0, 0, 0.3382], ["Br", "8h", 0.2066, 0.2066, 0]], "relaxed_in": "r²SCAN+rVV10", "before_relaxation": {"source": "a calculated one from the Materials Project", "space_group": "C2/m", "cell": {"a": 12.503, "b": 8.465, "c": 8.925, "beta": 132.94}, "sites": [["Cs", "4i", 0.2458, 0, 0.7241], ["Pd", "2a", 0, 0, 0], ["I", "4i", 0.3431, 0, 0.3492], ["Br", "8j", 0.0157, 0.2072, 0.8185]]}}, "notes_on_the_results": {"notes": ["DFT reaches this structure both by itself and after a learned potential has taken the relaxation's first steps. No distortion of lower symmetry was looked for, except any that an order of spins or orbitals brings, so the crystal may be unstable against one.", "With a gap as narrow as this crystal's, r²SCAN+rVV10 can put the wrong valley lowest, as it does in Ge.", "The crystal's relaxation began in space group C2/m with 9 atoms in the primitive cell, and ended within 0.03 Å of the higher symmetry of space group I4/mmm.", "The formation energy is relative to bcc Cs, fcc Pd (ferromagnetic in r²SCAN+rVV10, unlike the real metal; the moments lower it by about 10 meV per atom), solid I₂ and solid Br₂.", "Another structure of this formula, one from the Materials Project in space group C2/m, lies 1 meV per atom above the crystal, which counts as a tie, and has nearly the same volume.", "The relaxed crystal is itself among the listed phases, one from the Materials Project, and the Materials Project or the COD lists a sample in its space group.", "No moments survive from a start with parallel spins.", "The band gap is indirect, from Γ to the zone-boundary point k = (0, 0, 1). The least direct gap lies at the zone-boundary point k = (0.5, 0.5, 0). Here k is in the reciprocal axes of the conventional cell.", "In our tests on compounds of Rh, Ir, Pd, Pt or Au with oxygen or a halogen, so narrow a gap in r²SCAN+rVV10 was typically 45 to 65% narrower than HSE06's, which may itself be too wide."]}, "run_times": {"relaxation_and_ground_state": ["The learned potential PET-MAD, first guess at the structure, which DFT may not use (9 atoms): 16 s on 4 vCPUs (AMD EPYC).", "r²SCAN+rVV10 single point, 3 runs (9 atoms): from 13 s (3×3×3 k-mesh, spin-polarised) to 13 s (36 k-points) on 4 vCPUs (AMD EPYC), summing to 39 s.", "r²SCAN+rVV10 single point, 2 runs (9 atoms, 192 k-points): 12 to 17 s each on 16 vCPUs (AMD EPYC).", "r²SCAN+rVV10 relaxation, 3 runs (9 atoms): from 14 s (4×4×4 k-mesh, 6 steps) to 22 s (5×5×5 k-mesh, 5 steps) on 16 vCPUs (AMD EPYC), summing to 51 s.", "r²SCAN+rVV10 relaxation (9 atoms, 3×3×3 k-mesh, 5 steps): 19 s on 4 vCPUs (AMD EPYC).", "r²SCAN+rVV10 single point with band energies (9 atoms, 72 k-points, bands at 137 k-points): 24 s on 16 vCPUs (Intel Xeon).", "r²SCAN+rVV10 single point with band energies (9 atoms, 72 k-points, bands at 20 k-points): 18 s on 4 vCPUs (AMD EPYC).", "r²SCAN+rVV10+SOC single point with band energies, 2 runs (9 atoms, 36 k-points): 13 s (bands at 12 k-points) and 14 s (with a search for the band edges over many further k-points) on 16 vCPUs (AMD EPYC).", "Together these used 41 vCPU-minutes."]}}